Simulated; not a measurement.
{"formula": "Hf6Co2N", "space_group": "P2_1/c", "property": "relaxed structure and formation energy", "method": {"name": "r²SCAN", "program": "dft", "known_error": "On alloys and other crystals with few anions or none in our tests, it missed measured formation enthalpies by 0.05 eV per atom and volumes by 1.5% on average. Its competing phases and elements may have used any of our builds. Put on one zero, their energies agreed within 0.13 meV per atom in nine of ten, but about one magnetic run in fifty ended in another state."}, "notes": ["A learned potential took the relaxation's first steps, and DFT finished it. No distortion of lower symmetry was looked for, except any that an order of spins or orbitals brings, so the crystal may be unstable against one.", "The values with spin–orbit coupling rest on a further run, with no atom moved. All the others leave it out.", "The hull is built from a list of measured and predicted phases of these elements, in the same method. Most of those were relaxed by a learned potential and then loosely by DFT, which in a few left the potential's cell as it was.", "In our tests the cohesive energies of 22 transition metals missed by 0.4 eV per atom on average, and a compound carries its elements' errors in proportion.", "The states at the Fermi level are averaged over about 0.1 eV.", "A label such as Hf1 counts that element's sites, in the structure's order.", "Our list of phases has no other structure of this formula, so none was compared."], "values": {"formation_energy_eV_per_atom": -0.591, "energy_above_hull_meV_per_atom": 64, "cohesive_energy_eV_per_atom": 6.41, "band_gap_eV": 0.0, "states_at_fermi_level_per_eV_per_atom": 0.79, "unenhanced_sommerfeld_coefficient_mJ_per_K2_per_mol_of_atoms": 1.86, "density_g_per_cm3": 12.81, "volume_Å3_per_atom": 17.33, "magnetic_order": "none", "formation_energy_with_spin_orbit_eV_per_atom": -0.598, "band_gap_with_spin_orbit_eV": 0.0, "states_at_fermi_level_with_spin_orbit_per_eV_per_atom": 0.78, "dimensions_of_bonding": 3, "is_polar": false, "nearest_neighbours_Å": {"Hf–N": 2.21, "Hf–Co": 2.5}, "neighbours": {"Hf1": "1 N at 2.27 Å, 2 Co at 2.52 and 2.54 Å and 12 Hf at 3.13 to 3.69 Å [1 more Co at 3.44 Å]", "Hf2": "1 N at 2.29 Å, 3 Co (1 at 2.55, 1 at 2.61 and 1 at 3.17 Å) and 11 Hf at 3.18 to 3.63 Å", "Hf3": "1 N at 2.21 Å, 3 Co (1 at 2.50, 1 at 2.60 and 1 at 3.03 Å) and 10 Hf at 3.13 to 3.35 Å", "Co": "8 Hf (6 at 2.50 to 2.61 and 2 at 3.03 to 3.17 Å)", "N": "6 Hf (2 at 2.21, 2 at 2.27 and 2 at 2.29 Å) [NHf₆ octahedron]"}, "shortest_distances_of_other_pairs_Å": {"Co–Co": 3.82}, "lowest_mixture_of_other_formulas": [{"formula": "Hf6N", "space_group": "P-31c", "share_of_atoms": 0.389, "formation_energy_eV_per_atom": -0.611, "structure_is_from": "OQMD"}, {"formula": "HfCo", "space_group": "Pm-3m", "share_of_atoms": 0.333, "formation_energy_eV_per_atom": -0.412, "structure_is_from": "the Materials Project"}, {"formula": "Hf3CoN", "space_group": "Cmcm", "share_of_atoms": 0.278, "formation_energy_eV_per_atom": -1.006, "structure_is_from": "Alexandria"}], "energy_above_that_mixture_meV_per_atom": 64}, "structure": {"cell": {"a": 5.728, "b": 6.201, "c": 10.341, "beta": 121.87}, "sites": [["Hf", "4e", 0.1078, 0.0323, 0.244], ["Hf", "4e", 0.2403, 0.6825, 0.0609], ["Hf", "4e", 0.3776, 0.1815, 0.063], ["Co", "4e", 0.3111, 0.1025, 0.7566], ["N", "2a", 0, 0, 0]], "relaxed_in": "r²SCAN", "before_relaxation": {"source": "a calculated one from the Alexandria database", "space_group": "P2_1/c", "cell": {"a": 5.738, "b": 6.235, "c": 10.366, "beta": 121.8}, "sites": [["Hf", "4e", 0.107, 0.0311, 0.2438], ["Hf", "4e", 0.2374, 0.6834, 0.0605], ["Hf", "4e", 0.3788, 0.1818, 0.0626], ["Co", "4e", 0.3136, 0.1043, 0.7561], ["N", "2a", 0, 0, 0]]}}, "notes_on_the_results": {"notes": ["The formation energy is relative to hcp Hf, ferromagnetic fcc Co (lower in r²SCAN than its usual form) and N₂ molecules.", "No lower state came from starting with parallel or opposed spins."]}, "run_times": {"relaxation_and_ground_state": ["The learned potential PET-OMat, first guess at the structure, which DFT may not use (18 atoms): 9 s on 4 vCPUs (AMD EPYC).", "r²SCAN single point, 2 runs (18 atoms): 40 s (96 k-points, light settings) and 66 s (36 k-points, spin-polarised) on 4 vCPUs (Intel Xeon).", "r²SCAN single point, 10 runs: from 18 s (18 atoms, 108 k-points, light settings) to 3.5 min (36 atoms, 54 k-points, spin-polarised, light settings) on 16 vCPUs (Intel Xeon), summing to 12 min.", "r²SCAN relaxation (18 atoms, 120 k-points, 6 steps): 31 s on 16 vCPUs (Intel Xeon).", "r²SCAN single point with band energies (18 atoms, 150 k-points, bands at 224 k-points): 72 s on 16 vCPUs (Intel Xeon).", "r²SCAN single point with density of states (18 atoms, 60 k-points, 480-point k-mesh for the density of states): 42 s on 16 vCPUs (Intel Xeon).", "r²SCAN+SOC single point with density of states (18 atoms, 60 k-points, 480-point k-mesh for the density of states): 2.6 min on 16 vCPUs (Intel Xeon).", "Together these used 4.7 vCPU-hours."]}}